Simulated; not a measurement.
{"material": "amorphous Ge₀.₉Y₀.₁O₁.₉₅ on GaN", "family": "amorphous insulators on GaN and silicon carbide", "design": {"channel": "GaN", "host": "Ge", "guest": "Y", "share": 0.1, "nitrogen": 0}, "what": "one cell of amorphous Ge₀.₉Y₀.₁O₁.₉₅", "formula": "Y4Ge34O74", "method": "Quenched from the melt with the learned potential PET-MAD, which also gave the vibrations, and relaxed with its cell in r²SCAN (our DFT code). The gap with vibrations is from one snapshot, so its difference from the gap at rest is noisy. A gap is at Γ. It passes over one filled level for every 20 anions, and up to as many empty ones that are spread over fewer than ten atoms. The optical permittivity is from r²SCAN in VASP.", "check_against_measurements": {"summary": "Barriers for holes were compared with 18 photoemission values from three groups, mostly of simple oxides on GaN. A change of insulator within one group's values was 0.63 eV off, against 1.03 eV for predicting no change, but among the metal oxides alone it was hardly better than predicting no change. Barriers for electrons failed the same check (1.6 eV off, no better than no change), and oxynitrides, the interface's own dipole and the other properties are unchecked.", "properties": {"barrier for holes": {"bar": "missed, with an error in a change of 0.63 eV, where 0.5 was allowed and predicting no change gives 1.03", "least_change_taken_as_resolved": "0.65 eV"}}, "failed": {"barrier for electrons": "an error in a change of 1.63 eV, against a bar of 0.50 and 1.60 for predicting no change"}}, "known_limit": "Against 12 measured cases on GaN and SiC, ten of this method's conduction edges were within about 0.8 eV, as often high as low. MgO's was about 3 eV too low, and that of an oxide of Al and Ti 1.5 eV too high. So a change in the barrier for electrons between insulators was no better than predicting none.", "caveats": ["By our own rule, a cell is partly crystallised if its cations' strongest Bragg peak is over half a perfect crystal's. Glassy ones have 0.15 to 0.4 of it, and some lie between.", "The hybrid's gaps of these glasses can miss those of real films by about 2 eV either way. Silica's is 9.9 eV against a measured 8.9 (Afanas'ev and Stesmans, 2000), and MgO's barriers on GaN are 2.3 eV for holes and 0.1 for electrons, against a measured 1.2 and 2.8 (Supardan and colleagues, 2019)."], "quench_ps": 15.0, "partly_crystallised": false, "density_g_cm3": 3.932, "optical_permittivity_zz": 2.783, "gap_ev": {"r2scan": 3.194, "hse06": 4.377, "dielectric_dependent_pbe0": 6.262, "dielectric_dependent_pbe0_with_vibrations": 5.906}, "cations": {"Ge": {"anions_around": 4.059, "median_bond_angstrom": 1.759}, "Y": {"anions_around": 5.75, "median_bond_angstrom": 2.284}}, "largest_force_left_ev_angstrom": 0.064, "structure_from_learned_potential": {"lattice_angstrom": [[11.951, 0.0, 0.0], [0.0, 11.951, 0.0], [0.0, 0.0, 11.951]], "sites_fractional": [["O", 0.9085, 0.2177, 0.2565], ["O", 0.3962, 0.2012, 0.6525], ["O", 0.7625, 0.3098, 0.1056], ["Ge", 0.0523, 0.7897, 0.6462], ["O", 0.4126, 0.3111, 0.2413], ["Y", 0.7339, 0.5575, 0.8024], ["Ge", 0.8397, 0.11, 0.3264], ["O", 0.2406, 0.9286, 0.7735], ["O", 0.5741, 0.3605, 0.5886], ["O", 0.0274, 0.4494, 0.5484], ["O", 0.8166, 0.5112, 0.6562], ["O", 0.5695, 0.3406, 0.0188], ["O", 0.9277, 0.1793, 0.0147], ["O", 0.0044, 0.695, 0.5428], ["O", 0.1557, 0.8619, 0.5733], ["Ge", 0.3521, 0.4176, 0.3137], ["Ge", 0.0821, 0.3767, 0.6677], ["Y", 0.5846, 0.2719, 0.2124], ["O", 0.3612, 0.7583, 0.6688], ["Ge", 0.1705, 0.2406, 0.3818], ["O", 0.2373, 0.6972, 0.3771], ["Ge", 0.8222, 0.8444, 0.26], ["Ge", 0.5367, 0.2215, 0.6071], ["Ge", 0.5658, 0.4359, 0.4587], ["O", 0.9966, 0.3842, 0.1064], ["O", 0.9523, 0.8775, 0.7053], ["O", 0.6787, 0.7045, 0.0407], ["O", 0.2936, 0.7506, 0.1414], ["Ge", 0.3603, 0.0782, 0.9597], ["O", 0.6892, 0.7898, 0.2871], ["O", 0.586, 0.1142, 0.1265], ["O", 0.6937, 0.1398, 0.3384], ["Ge", 0.8758, 0.6928, 0.4688], ["O", 0.6914, 0.9899, 0.5283], ["O", 0.7607, 0.3999, 0.8789], ["O", 0.8393, 0.3132, 0.5076], ["Ge", 0.1695, 0.5873, 0.7262], ["O", 0.5169, 0.1533, 0.4767], ["Ge", 0.4819, 0.4236, 0.9339], ["O", 0.1049, 0.7147, 0.7596], ["O", 0.6076, 0.6603, 0.7008], ["Ge", 0.2375, 0.487, 0.9544], ["O", 0.2115, 0.3842, 0.3641], ["O", 0.2854, 0.1435, 0.8403], ["O", 0.555, 0.5275, 0.8661], ["Ge", 0.8263, 0.7156, 0.0295], ["Ge", 0.3265, 0.6789, 0.2683], ["Ge", 0.7369, 0.0508, 0.6562], ["Ge", 0.2112, 0.0883, 0.1568], ["O", 0.9907, 0.2675, 0.6811], ["O", 0.0445, 0.5707, 0.2513], ["O", 0.6293, 0.1471, 0.6909], ["Ge", 0.2871, 0.8743, 0.6397], ["O", 0.2245, 0.3313, 0.6766], ["Ge", 0.311, 0.1155, 0.5637], ["Ge", 0.5843, 0.8188, 0.0166], ["O", 0.4318, 0.3344, 0.8257], ["O", 0.8778, 0.8041, 0.1309], ["O", 0.6357, 0.5616, 0.4838], ["O", 0.8753, 0.5514, 0.4287], ["O", 0.898, 0.5882, 0.041], ["O", 0.5338, 0.957, 0.3466], ["O", 0.3252, 0.5362, 0.2323], ["O", 0.1331, 0.5531, 0.0269], ["Ge", 0.9337, 0.2035, 0.5534], ["Ge", 0.5578, 0.8119, 0.3516], ["O", 0.832, 0.7465, 0.8793], ["O", 0.3732, 0.4811, 0.0133], ["O", 0.9167, 0.9493, 0.9393], ["O", 0.673, 0.9336, 0.9877], ["O", 0.6307, 0.3768, 0.3474], ["Y", 0.446, 0.6684, 0.794], ["O", 0.1798, 0.1085, 0.6342], ["Ge", 0.6353, 0.6842, 0.5612], ["O", 0.4675, 0.7177, 0.291], ["Ge", 0.1773, 0.0579, 0.7694], ["O", 0.5528, 0.7838, 0.4956], ["O", 0.3064, 0.1604, 0.0677], ["Y", 0.1233, 0.5681, 0.4233], ["O", 0.3164, 0.9415, 0.9873], ["O", 0.2887, 0.9771, 0.2141], ["O", 0.9047, 0.0926, 0.4523], ["O", 0.4215, 0.4587, 0.4373], ["Ge", 0.6091, 0.0527, 0.4252], ["O", 0.1475, 0.18, 0.2494], ["O", 0.7414, 0.9453, 0.7604], ["Ge", 0.9058, 0.2744, 0.1235], ["O", 0.8399, 0.9878, 0.2465], ["Ge", 0.8762, 0.4507, 0.5404], ["O", 0.2105, 0.569, 0.592], ["O", 0.0616, 0.0953, 0.8434], ["O", 0.772, 0.7403, 0.5571], ["O", 0.4988, 0.873, 0.1259], ["O", 0.0656, 0.2399, 0.4787], ["Ge", 0.8607, 0.8841, 0.8204], ["Ge", 0.0166, 0.5306, 0.1184], ["Ge", 0.7081, 0.3031, 0.9662], ["Ge", 0.0029, 0.0624, 0.9741], ["O", 0.2763, 0.5713, 0.8329], ["Ge", 0.2946, 0.294, 0.7993], ["O", 0.2122, 0.3492, 0.9097], ["O", 0.0737, 0.4824, 0.7703], ["O", 0.1014, 0.0289, 0.0764], ["O", 0.7075, 0.1633, 0.9239], ["O", 0.908, 0.7868, 0.3625], ["O", 0.3632, 0.9784, 0.5677], ["Ge", 0.3512, 0.8816, 0.1186], ["O", 0.8648, 0.1147, 0.6569], ["O", 0.289, 0.1689, 0.4318], ["Ge", 0.6177, 0.0703, 0.9956], ["O", 0.4946, 0.0808, 0.9107], ["O", 0.4942, 0.782, 0.9133]]}, "structure_after_r2scan": {"lattice_angstrom": [[11.95, 0.111, 0.124], [0.111, 11.945, 0.039], [0.124, 0.039, 11.864]], "sites_fractional": [["O", 0.9013, 0.2251, 0.2622], ["O", 0.3902, 0.2017, 0.6552], ["O", 0.7622, 0.3139, 0.1018], ["Ge", 0.0523, 0.7913, 0.6423], ["O", 0.4178, 0.3086, 0.2427], ["Y", 0.732, 0.5586, 0.8055], ["Ge", 0.8405, 0.1126, 0.3328], ["O", 0.2366, 0.921, 0.7728], ["O", 0.5682, 0.3642, 0.594], ["O", 0.0266, 0.4516, 0.5484], ["O", 0.8147, 0.5191, 0.6548], ["O", 0.57, 0.3351, 0.0133], ["O", 0.9256, 0.176, 0.0201], ["O", 0.0028, 0.6983, 0.54], ["O", 0.1572, 0.8625, 0.5689], ["Ge", 0.3552, 0.416, 0.3141], ["Ge", 0.0826, 0.3759, 0.6666], ["Y", 0.5914, 0.2738, 0.214], ["O", 0.3611, 0.753, 0.6657], ["Ge", 0.1696, 0.2423, 0.3822], ["O", 0.235, 0.697, 0.3729], ["Ge", 0.8225, 0.8496, 0.2587], ["Ge", 0.5339, 0.2257, 0.6137], ["Ge", 0.5629, 0.4387, 0.4618], ["O", 0.9972, 0.3808, 0.1046], ["O", 0.9514, 0.8804, 0.703], ["O", 0.6804, 0.7024, 0.0434], ["O", 0.3, 0.7478, 0.1378], ["Ge", 0.3604, 0.0794, 0.9614], ["O", 0.6887, 0.7974, 0.2859], ["O", 0.5995, 0.1137, 0.1336], ["O", 0.6938, 0.1418, 0.3463], ["Ge", 0.875, 0.6952, 0.4672], ["O", 0.6908, 0.993, 0.5339], ["O", 0.7625, 0.3961, 0.8721], ["O", 0.8387, 0.3172, 0.5118], ["Ge", 0.1702, 0.5864, 0.72], ["O", 0.5123, 0.1557, 0.4847], ["Ge", 0.4812, 0.4154, 0.9267], ["O", 0.1037, 0.7138, 0.7554], ["O", 0.6071, 0.6656, 0.7047], ["Ge", 0.236, 0.4758, 0.9422], ["O", 0.2127, 0.3843, 0.3614], ["O", 0.2899, 0.1364, 0.8371], ["O", 0.5524, 0.5241, 0.8634], ["Ge", 0.8274, 0.7163, 0.03], ["Ge", 0.331, 0.6786, 0.2675], ["Ge", 0.7337, 0.054, 0.6619], ["Ge", 0.2062, 0.0853, 0.1594], ["O", 0.9906, 0.2688, 0.6853], ["O", 0.0469, 0.5672, 0.2463], ["O", 0.6225, 0.1488, 0.6986], ["Ge", 0.2868, 0.8703, 0.637], ["O", 0.226, 0.3329, 0.6639], ["Ge", 0.3101, 0.1137, 0.5623], ["Ge", 0.5855, 0.8179, 0.0199], ["O", 0.4385, 0.3284, 0.8153], ["O", 0.8764, 0.8087, 0.1271], ["O", 0.6287, 0.5652, 0.4855], ["O", 0.8763, 0.554, 0.4266], ["O", 0.8985, 0.5878, 0.0419], ["O", 0.5314, 0.9636, 0.3511], ["O", 0.3373, 0.5363, 0.2312], ["O", 0.133, 0.5448, 0.0183], ["Ge", 0.9323, 0.2062, 0.5591], ["Ge", 0.5561, 0.8179, 0.3522], ["O", 0.8338, 0.7483, 0.8795], ["O", 0.3683, 0.4694, 0.0063], ["O", 0.9181, 0.9477, 0.9403], ["O", 0.6746, 0.9305, 0.9888], ["O", 0.6315, 0.3785, 0.3509], ["Y", 0.444, 0.6694, 0.7985], ["O", 0.1803, 0.1086, 0.6374], ["Ge", 0.6324, 0.6878, 0.5628], ["O", 0.4689, 0.7218, 0.2939], ["Ge", 0.1792, 0.0538, 0.7728], ["O", 0.5507, 0.7897, 0.4975], ["O", 0.2988, 0.1602, 0.0686], ["Y", 0.1217, 0.5681, 0.4182], ["O", 0.3171, 0.942, 0.9859], ["O", 0.2865, 0.9745, 0.2158], ["O", 0.9073, 0.0951, 0.4576], ["O", 0.4182, 0.4565, 0.4404], ["Ge", 0.6068, 0.0549, 0.4315], ["O", 0.1425, 0.1791, 0.2524], ["O", 0.7397, 0.9466, 0.7645], ["Ge", 0.9039, 0.2753, 0.1253], ["O", 0.8459, 0.9924, 0.2496], ["Ge", 0.8763, 0.4542, 0.5405], ["O", 0.21, 0.5709, 0.5837], ["O", 0.0641, 0.0955, 0.849], ["O", 0.768, 0.7437, 0.5536], ["O", 0.4991, 0.8779, 0.1286], ["O", 0.0644, 0.2427, 0.4808], ["Ge", 0.8606, 0.886, 0.8217], ["Ge", 0.018, 0.5267, 0.1139], ["Ge", 0.711, 0.2991, 0.9613], ["Ge", 0.002, 0.0587, 0.9786], ["O", 0.2771, 0.5667, 0.825], ["Ge", 0.3039, 0.2853, 0.7801], ["O", 0.2178, 0.3396, 0.8937], ["O", 0.0758, 0.4823, 0.7691], ["O", 0.0979, 0.0237, 0.0824], ["O", 0.7127, 0.1584, 0.923], ["O", 0.9085, 0.7867, 0.358], ["O", 0.3647, 0.9772, 0.5689], ["Ge", 0.3515, 0.8809, 0.1175], ["O", 0.8581, 0.1218, 0.6638], ["O", 0.2889, 0.1688, 0.4304], ["Ge", 0.622, 0.0692, 0.0001], ["O", 0.4977, 0.0847, 0.9197], ["O", 0.495, 0.7788, 0.9197]]}, "run_times": ["r²SCAN and HSE06 on the channel's crystal in our DFT code (4 atoms): 11 s on 16 vCPUs (Intel Xeon).", "melt, quench and vibrations of the glass with PET-MAD, 6 runs (112 atoms): 849 to 1,936 s each on 4 vCPUs (AMD EPYC, Intel Xeon).", "r²SCAN relaxation of the glass in our DFT code, 6 runs (112 atoms): 132 to 622 s each on 16 vCPUs (AMD EPYC, Intel Xeon).", "levels of the glass in our DFT code, once with HSE06 and twice with dielectric-dependent PBE0, 6 runs (112 atoms): 370 to 989 s each on 16 vCPUs (AMD EPYC, Intel Xeon).", "melt and quench of the insulator on the channel with PET-MAD, 10 runs (295 atoms): 772 to 1,711 s each on 16 vCPUs (AMD EPYC, Intel Xeon).", "r²SCAN relaxation of the stack in our DFT code, 10 runs (385 atoms): 399 to 1,379 s each on 16 vCPUs (AMD EPYC, Intel Xeon)."]}